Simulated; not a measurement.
{"formula": "CaPdGaSn", "space_group": "R3m", "property": "Mössbauer parameters", "of": {"nucleus": "119Sn"}, "method": {"name": "r²SCAN", "program": "dft", "known_error": "In our tests its isomer shifts missed 27 measured ones by 0.12 mm/s on average, and its splittings were typically a quarter off, and too large for tin(II)."}, "notes": ["The parameters are for atoms at rest. Velocities are for the γ ray of 23.87 keV. The splitting has the sign of eQVzz, for the excited level's tabulated quadrupole moment Q of −132 mb (Stone, IAEA, INDC(NDS)-0833, 2021).", "The isomer shift is against CaSnO₃ or SnO₂, from the density at the nucleus by a straight line that is fitted to the measured shifts of 27 sites. How well it ranks similar crystals hasn't been tested.", "Spin–orbit coupling is left out, which can move the gradients at and beside Sn. In our tests it moved some heavy elements' by next to nothing, and Bi's in Bi₂Se₃ by over half."], "structure": {"cell": {"a": 4.362, "c": 16.608}, "sites": [["Ca", "3a", 0, 0, 0], ["Pd", "3a", 0, 0, 0.1961], ["Ga", "3a", 0, 0, 0.5559], ["Sn", "3a", 0, 0, 0.7933]], "relaxed_in": "r²SCAN", "starting_structure": "a calculated one from the Alexandria database"}, "values": {"sites": {"Sn": {"isomer_shift_mm_per_s": 2.0, "quadrupole_splitting_mm_per_s": -0.09, "Vzz_1e21_V_per_m2": 1.06, "asymmetry": 0, "Vzz_axis": "along c"}}}, "ground_state": {"method": "r²SCAN", "program": "dft", "energy_above_hull_meV_per_atom": 46, "magnetic_order": "none"}, "notes_on_the_results": {"notes": ["By Löwdin's projections, Sn's valence shell holds 1.39 s and 2.79 p electrons, of which the p orbital along the axis of Vzz holds 0.95 electrons, and the two across it 0.92 each on average. These counts move charge from anions to cations, so they compare only between sites with like neighbours, and to about 0.03 electron. In our tests an imbalance of under 0.2 electron followed the gradient poorly. In a few test crystals an s electron was worth about +3.6 mm/s of shift, and a p electron −0.4."]}, "run_times": {"this_property": ["r²SCAN single point with electric field gradients, 2 runs (4 atoms): 17 s (5,324 k-points) and 31 s (12,800 k-points) on 16 vCPUs (AMD EPYC).", "r²SCAN single point (4 atoms, 2,560 k-points): 33 s on 4 vCPUs (AMD EPYC).", "Together these used 15 vCPU-minutes."]}}